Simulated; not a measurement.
{"formula": "Zn2(AsO4)(OH)", "space_group": "P-1", "property": "Seebeck coefficient against doping and temperature", "of": {"carriers": "holes"}, "method": {"name": "Boltzmann equation at a constant relaxation time, on r²SCAN's bands with spin–orbit coupling", "program": "The DFT code and BoltzTraP2 26.3.1", "known_error": "In our only tests with gaps over 1 eV in r²SCAN, on three oxides and TiCoSb, whose gaps reach 2.2 eV, it fell short of all 14 measured coefficients, typically by a third."}, "notes": ["BoltzTraP2 interpolated the bands from 424 k-points that symmetry leaves distinct, and misses further points near the edges by about 1 meV.", "Each mass is that of one parabolic band with as many holes and the same conductivity or Seebeck coefficient.", "The values without an axis are for grains of all orientations side by side. In so low a symmetry the axes are the conductivity's principal ones, which are found anew at each doping and temperature.", "While one sign of carrier conducts, the coefficient depends on how the relaxation time changes with energy, and not on its length. The second set of values has scattering in proportion to the density of states, which in doped crystals missed measurements by more, nearly always falling short, and sometimes had the wrong sign.", "Doping only moves the Fermi level in the static crystal's bands, which is crude at 10²¹ per cm³. Phonon drag and polarons are left out, and whether the crystal can be so doped or so heated isn't calculated.", "The remaining notes are on the crystal's structure and ground state.", "The gap in r²SCAN is typically 20 to 30% too narrow, by our tests."], "caution": "Some of these results are doubtful; see the notes after them.", "structure": {"cell": {"a": 5.623, "b": 5.815, "c": 6.728, "alpha": 76.57, "beta": 75.97, "gamma": 87.93}, "sites": [["Zn", "2i", 0.0217, 0.2339, 0.3127], ["Zn", "2i", 0.3929, 0.7499, 0.9996], ["H", "2i", 0.4261, 0.4046, 0.3121], ["As", "2i", 0.1687, 0.2539, 0.7748], ["O", "2i", 0.045, 0.7523, 0.996], ["O", "2i", 0.0553, 0.1115, 0.6242], ["O", "2i", 0.2384, 0.5349, 0.6414], ["O", "2i", 0.3526, 0.3906, 0.1983], ["O", "2i", 0.4231, 0.1171, 0.8332]], "relaxed_in": "r²SCAN", "starting_structure": "a measured one from the Crystallography Open Database"}, "values": {"net_doping_per_cm3": [1e+18, 1e+19, 1e+20, 1e+21], "seebeck_coefficient_microvolt_per_K": {"300 K": [726, 528, 330, 142], "600 K": [785, 586, 388, 190], "900 K": [815, 617, 418, 220]}, "seebeck_coefficient_with_scattering_by_density_of_states_microvolt_per_K": {"300 K": [679, 481, 286, 117], "600 K": [763, 565, 367, 175], "900 K": [796, 598, 400, 202]}, "seebeck_coefficient_by_axis_microvolt_per_K": {"best conducting": {"300 K": [720, 522, 325, 135], "600 K": [776, 577, 379, 180], "900 K": [805, 606, 408, 208]}, "second": {"300 K": [740, 542, 345, 157], "600 K": [798, 600, 402, 202], "900 K": [825, 626, 428, 228]}, "third": {"300 K": [719, 521, 324, 143], "600 K": [797, 599, 401, 208], "900 K": [846, 648, 450, 255]}}, "conductivity_over_relaxation_time_1e18_per_ohm_m_s": {"300 K": [0.0081, 0.081, 0.8, 7.5], "600 K": [0.0066, 0.066, 0.65, 6.1], "900 K": [0.0053, 0.053, 0.53, 5.0]}, "conductivity_over_relaxation_time_by_axis_1e18_per_ohm_m_s": {"best conducting": {"300 K": [0.015, 0.15, 1.5, 14], "600 K": [0.012, 0.12, 1.2, 11], "900 K": [0.009, 0.09, 0.89, 8.3]}, "second": {"300 K": [0.0069, 0.069, 0.69, 6.8], "600 K": [0.0063, 0.063, 0.63, 6.1], "900 K": [0.0054, 0.054, 0.53, 5.1]}, "third": {"300 K": [0.0021, 0.021, 0.2, 1.8], "600 K": [0.0017, 0.017, 0.17, 1.6], "900 K": [0.0015, 0.015, 0.15, 1.5]}}, "fermi_level_below_the_valence_band_top_eV": {"300 K": [-0.16, -0.1, -0.04, 0.04], "600 K": [-0.37, -0.25, -0.13, 0.0], "900 K": [-0.6, -0.42, -0.24, -0.05]}, "conductivity_mass_in_electron_masses": {"300 K": [3.5, 3.5, 3.5, 3.8], "600 K": [4.3, 4.3, 4.3, 4.6], "900 K": [5.3, 5.3, 5.3, 5.7]}, "seebeck_mass_in_electron_masses": {"300 K": [6.0, 6.0, 6.0, 5.7], "600 K": [4.8, 4.8, 4.7, 4.4], "900 K": [4.0, 4.0, 4.0, 3.8]}, "highest_power_factor_over_relaxation_time_1e10_W_per_m_K2_s": {"300 K": 16, "600 K": 22, "900 K": 24}, "doping_at_that_power_factor_per_cm3": {"300 K": 7e+20, "600 K": 1e+21, "900 K": 1e+21}, "seebeck_coefficient_at_that_power_factor_microvolt_per_K": {"300 K": 166, "600 K": 190, "900 K": 220}, "gap_of_these_bands_eV": 3.14}, "ground_state": {"method": "r²SCAN", "program": "dft", "energy_above_hull_meV_per_atom": 0, "magnetic_order": "none"}, "notes_on_the_results": {"notes": ["The bands have a gap of 3.14 eV, against a gap of 3.15 eV without spin–orbit coupling.", "Within 0.3 eV of their top, the valence bands have maxima at a point near k = (−0.32, 0.07, 0.4) (2 valleys), at the zone-boundary point k = (0, 0, 0.5) (one valley, 0.18 eV lower), at Γ (one valley, 0.24 eV lower) and at a point near k = (0.28, 0.14, 0.22) (2 valleys, 0.25 eV lower). Here k is in the reciprocal axes of the conventional cell. Valleys with a barrier of under 15 meV between them count as one.", "The highest power factor is sought among the dopings of 10¹⁷ to 10²¹ per cm³ that give the coefficient the carriers' own sign, and leave the Fermi level within 0.5 eV of the gap. At 600 and 900 K it is still rising at one of those limits."]}, "run_times": {"this_property": ["r²SCAN+SOC single point with band energies, 4 runs (18 atoms, 48 k-points): from 19 s (bands at 71 k-points) to 52 s (bands at 146 k-points) on 16 vCPUs (AMD EPYC), summing to 2.5 min.", "BoltzTraP2, band interpolation and Boltzmann transport (18 atoms, 11 bands, 424 irreducible k-points): 9 s on 4 vCPUs (Intel Xeon).", "BoltzTraP2, band interpolation and search for valleys (18 atoms, 11 bands, 424 irreducible k-points): 5 s on 4 vCPUs (Intel Xeon).", "Together these used 41 vCPU-minutes."]}}